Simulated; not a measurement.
{"material": "amorphous SiO₂/largely crystalline HfO₂ with an oxide layer of 50% Ga and 50% Gd", "family": "dipole layers between amorphous silica and largely crystalline hafnia", "design": {"dopant": "Ga", "codopant": "Gd", "share": 50}, "added_cations_1e14_per_cm2": {"Ga": 3.63, "Gd": 3.63}, "method": "Learned potentials made this structure. NEP89 quenched the two films, and PET-MAD relaxed them, and then, with every mass set to 25 u, melted the middle of the stack at 5000 K, held it at 3200 K for 4.5 ps, cooled it to 1400 K in 9 ps and then to 100 K, and relaxed it. r²SCAN in VASP at 420 eV (PAW, Γ point, dipole correction) then relaxed it for up to 12 steps, towards 0.12 eV/Å. Atoms tagged 0 stayed where the potentials put them, and those tagged 2 moved as one body. A threshold shift is the vacuum step of a blank, which is the same stack with a layer of HfO₂, less this stack's. The learned potential is poor for open 4f shells, so it melted Y in place of Gd, and only the DFT relaxation tells the two apart. There Gd is trivalent, with its 4f electrons held in the core, so their levels are left out of the gap. Our DFT code has no PAW file of Eu, Gd or Yb with 4f in the core, so VASP calculated these cells. The undoped ones are our DFT code's.", "check_against_measurements": "This method missed its check: for six elements, differences between mean shifts were 0.32 V off, where 0.25 was allowed and predicting no change gives 0.44. That supports a large change's direction, and not its size. The other quantities are unchecked. No measured shift was compared for Ga. Measured with Gd alone, in other stacks: about −0.35 V from a cap of unknown dose, though +0.11 V without the gate's silicon overlayer (Caraveo-Frescas et al., Applied Physics Letters, 2012).", "limits": "There is no silicon channel, gate metal or fixed charge, and the layer was put at the interface by hand. The potentials have no explicit long-range electrostatics. PET-MAD's energies favour large dipoles more than r²SCAN's do, so it probably exaggerates differences between layers. The slab's free faces can set its gap. The melt's height is fixed by an assumed volume for each oxide, which the added thickness mostly repeats.", "note": "This is one small glass. Its step scatters from glass to glass by 0.6 to 1.2 V, depending on the layer, so only the mean of many is a prediction. A state's shares are of its weight inside VASP's PAW spheres, and another division would give other shares.", "zero_of_the_shifts": "The blank only adds HfO₂ to HfO₂, which should shift nothing, yet its vacuum step lies 0.26 ± 0.05 V from that of the stack with no layer, for an unknown cause. So the zero of these shifts is unsure by about that much, and those from the blank were mostly more negative than the measured ones. This layer's mean shift is negative from the blank and positive from the stack with no layer, so the calculation doesn't show which way it moves a threshold.", "threshold_shift_of_all_cells_V": {"mean": -0.247, "standard_error": 0.072, "cells": 127, "mean_from_the_stack_with_no_layer": 0.017}, "r2SCAN": {"vacuum_step_hafnia_less_silica_eV": -1.558, "slab_gap_eV": 3.882, "highest_filled_state_shares": {"O": 0.95, "Si": 0.0, "Hf": 0.04, "Ga": 0.01, "Gd": 0.01}, "lowest_empty_state_shares": {"O": 0.14, "Si": 0.0, "Hf": 0.86, "Ga": 0.0, "Gd": 0.01}, "threshold_shift_V": -0.087, "largest_force_left_eV_per_angstrom": 0.307, "dopants": {"Ga": {"effective_coordination_number": 4.32, "oxygen_bond_angstrom": 1.883, "share_of_its_oxygens_on_Si": 0.2, "share_of_its_oxygens_on_Hf": 0.67}, "Gd": {"effective_coordination_number": 5.2, "oxygen_bond_angstrom": 2.289, "share_of_its_oxygens_on_Si": 0.42, "share_of_its_oxygens_on_Hf": 0.58}}, "Si_O_Si_bridges": 43, "oxygens_on_one_Si": 10, "O_O_bonds": 0}, "structure_from_the_learned_potentials": {"cell_angstrom": [10.5, 10.5, 29.0], "elements": "O O O O O O Si Si Si O O O Si O Si Si Si Si O O O O O Si O O O Si O O Si O O O Si O O O Si O O Si O O O O O Si Si O Si O O O O O Si O O Si O Si O Si Si Si O O Si O O O O Hf Hf O Hf Hf O O Hf O O O Hf O O O O O O O Hf O Hf O O O O O Hf Hf O O O Hf Hf Hf O Hf O Hf O O O Hf O Hf O O O O O Hf O O O O O Hf O O Hf O Hf O O O Hf O O Hf Hf O O Ga O O O Gd O O O Gd Ga O O O Ga Gd Ga Gd O O", "tags": "11001100000011010001100001110101101101101100000100001011100001010101011112222112122221212122212121222122211211112112121221211112221211111111221211111111111111111111", "positions_angstrom": [[8.802, 8.078, 15.423], [2.854, 5.554, 10.702], [2.245, 6.961, 6.018], [9.739, 0.756, 5.232], [10.412, 1.256, 10.681], [6.189, 10.178, 10.686], [4.377, 3.445, 6.8], [8.325, 4.834, 6.58], [2.793, 5.748, 6.946], [3.972, 4.904, 6.167], [1.731, 2.239, 8.87], [9.006, 8.667, 5.559], [3.459, 0.844, 11.424], [4.373, 8.283, 13.412], [6.05, 4.673, 8.808], [7.261, 0.193, 11.822], [5.438, 9.182, 6.636], [8.047, 7.608, 6.356], [8.058, 1.578, 7.002], [0.418, 5.59, 12.156], [3.987, 7.859, 10.65], [2.16, 9.079, 7.769], [0.265, 2.458, 6.808], [9.608, 6.411, 8.591], [4.755, 3.789, 8.36], [6.978, 3.83, 9.841], [2.99, 9.905, 12.042], [10.22, 10.208, 11.169], [3.973, 8.956, 5.96], [8.691, 4.101, 11.829], [6.451, 1.424, 6.88], [7.366, 1.824, 11.597], [2.157, 7.373, 12.466], [10.213, 9.863, 7.439], [9.943, 4.841, 11.134], [0.395, 3.764, 10.399], [1.187, 9.284, 5.361], [5.427, 5.932, 9.62], [8.623, 6.444, 15.617], [9.506, 5.06, 7.692], [9.388, 5.974, 10.113], [2.031, 5.778, 12.138], [5.422, 9.258, 8.279], [1.712, 4.614, 7.418], [3.032, 2.526, 6.686], [6.487, 8.022, 6.23], [5.645, 2.652, 6.168], [3.884, 6.46, 9.794], [9.346, 2.083, 6.142], [3.34, 6.514, 8.259], [2.411, 8.58, 6.233], [6.914, 4.845, 7.427], [4.442, 1.421, 12.579], [8.411, 7.38, 7.965], [0.452, 9.373, 9.944], [6.882, 10.323, 13.358], [1.068, 2.306, 10.334], [0.404, 7.352, 8.362], [8.251, 6.157, 5.643], [1.647, 2.975, 7.44], [6.047, 0.08, 6.076], [3.397, 8.336, 12.104], [5.942, 1.275, 8.413], [7.287, 3.406, 11.37], [10.173, 9.781, 5.818], [5.397, 0.033, 9.324], [8.738, 3.546, 5.658], [3.963, 0.556, 9.912], [0.667, 8.96, 8.382], [2.198, 3.934, 20.139], [0.27, 9.888, 12.639], [2.294, 1.992, 11.374], [3.872, 5.577, 18.815], [2.197, 4.424, 22.236], [9.194, 4.418, 22.242], [0.445, 0.282, 21.944], [0.45, 7.007, 23.338], [7.296, 2.45, 19.767], [2.954, 10.41, 15.711], [7.448, 5.533, 21.957], [7.475, 8.455, 19.609], [7.448, 0.284, 21.951], [5.699, 5.864, 23.768], [0.429, 3.004, 21.753], [3.946, 1.754, 23.337], [8.898, 4.128, 20.028], [2.195, 0.614, 23.754], [0.391, 5.485, 18.609], [5.694, 3.052, 23.722], [2.347, 9.881, 20.231], [2.205, 8.307, 23.7], [3.964, 8.256, 21.749], [0.441, 1.756, 23.336], [4.772, 3.659, 17.531], [3.955, 7.009, 23.337], [8.717, 6.783, 19.546], [9.201, 8.304, 23.714], [6.219, 0.646, 16.137], [2.201, 5.867, 23.76], [2.189, 3.054, 23.703], [5.7, 9.669, 22.233], [0.293, 7.371, 19.754], [9.197, 0.609, 23.762], [3.95, 0.284, 21.942], [5.705, 8.306, 23.712], [7.443, 9.558, 15.966], [3.961, 7.397, 19.66], [5.7, 4.418, 22.245], [9.314, 0.098, 16.118], [9.806, 0.208, 18.124], [3.443, 6.717, 16.245], [6.064, 2.59, 16.381], [5.692, 0.609, 23.76], [3.725, 8.899, 18.247], [6.149, 6.931, 19.252], [7.444, 1.755, 23.344], [6.923, 3.271, 14.843], [9.196, 9.668, 22.235], [10.094, 5.814, 15.812], [9.203, 5.862, 23.766], [3.954, 3.005, 21.756], [2.171, 6.983, 20.261], [3.952, 5.531, 21.952], [3.961, 0.095, 19.494], [7.778, 9.427, 17.9], [5.441, 1.7, 19.724], [1.203, 10.495, 17.588], [9.188, 3.052, 23.72], [7.442, 3.002, 21.759], [2.198, 9.673, 22.229], [9.49, 9.22, 19.879], [0.446, 5.53, 21.951], [4.099, 3.481, 19.51], [5.627, 9.432, 20.12], [7.444, 5.394, 18.804], [0.252, 2.277, 18.044], [5.95, 4.294, 20.099], [7.708, 6.031, 16.915], [1.207, 6.23, 16.752], [0.955, 7.896, 18.003], [0.444, 8.255, 21.752], [7.452, 7.009, 23.344], [0.328, 3.66, 19.406], [7.454, 8.253, 21.754], [8.724, 1.222, 19.449], [3.819, 5.099, 16.98], [6.167, 4.117, 12.342], [8.619, 9.989, 11.263], [5.156, 5.419, 14.609], [0.032, 9.295, 14.642], [5.803, 8.507, 15.56], [4.228, 2.319, 15.316], [3.21, 1.776, 18.636], [4.752, 0.008, 14.409], [2.284, 9.108, 16.939], [7.315, 3.357, 17.961], [2.657, 4.794, 13.212], [2.141, 4.34, 16.7], [4.695, 7.183, 14.91], [2.244, 1.883, 16.748], [6.812, 4.842, 13.955], [4.256, 3.492, 13.472], [8.064, 6.037, 14.169], [1.407, 8.037, 15.611]]}, "structure_after_r2SCAN": {"cell_angstrom": [10.5, 10.5, 29.0], "elements": "O O O O O O Si Si Si O O O Si O Si Si Si Si O O O O O Si O O O Si O O Si O O O Si O O O Si O O Si O O O O O Si Si O Si O O O O O Si O O Si O Si O Si Si Si O O Si O O O O Hf Hf O Hf Hf O O Hf O O O Hf O O O O O O O Hf O Hf O O O O O Hf Hf O O O Hf Hf Hf O Hf O Hf O O O Hf O Hf O O O O O Hf O O O O O Hf O O Hf O Hf O O O Hf O O Hf Hf O O Ga O O O Gd O O O Gd Ga O O O Ga Gd Ga Gd O O", "tags": "11001100000011010001100001110101101101101100000100001011100001010101011112222112122221212122212121222122211211112112121221211112221211111111221211111111111111111111", "positions_angstrom": [[9.369, 8.256, 15.019], [2.97, 5.62, 10.763], [2.245, 6.961, 6.018], [9.739, 0.756, 5.232], [10.354, 1.377, 10.534], [6.185, 10.225, 10.688], [4.377, 3.445, 6.8], [8.325, 4.834, 6.58], [2.793, 5.748, 6.946], [3.972, 4.904, 6.167], [1.731, 2.239, 8.87], [9.006, 8.667, 5.559], [3.506, 0.929, 11.331], [4.645, 8.245, 13.141], [6.05, 4.673, 8.808], [7.42, 0.223, 11.654], [5.438, 9.182, 6.636], [8.047, 7.608, 6.356], [8.058, 1.578, 7.002], [0.509, 5.679, 12.147], [4.022, 7.974, 10.496], [2.16, 9.079, 7.769], [0.265, 2.458, 6.808], [9.608, 6.411, 8.591], [4.755, 3.789, 8.36], [7.038, 3.842, 9.787], [3.179, 10.015, 12.089], [10.267, 10.322, 11.026], [3.973, 8.956, 5.96], [8.817, 4.095, 11.791], [6.451, 1.424, 6.88], [7.491, 1.846, 11.476], [2.202, 7.574, 12.324], [10.213, 9.863, 7.439], [10.036, 4.92, 11.137], [0.515, 3.878, 10.39], [1.187, 9.284, 5.361], [5.457, 5.948, 9.61], [9.119, 6.629, 15.152], [9.506, 5.06, 7.692], [9.409, 6.014, 10.123], [2.105, 5.955, 12.161], [5.422, 9.258, 8.279], [1.712, 4.614, 7.418], [3.032, 2.526, 6.686], [6.487, 8.022, 6.23], [5.645, 2.652, 6.168], [3.928, 6.514, 9.765], [9.346, 2.083, 6.142], [3.34, 6.514, 8.259], [2.411, 8.58, 6.233], [6.914, 4.845, 7.427], [4.611, 1.604, 12.298], [8.411, 7.38, 7.965], [0.571, 9.445, 9.91], [7.266, 10.364, 13.237], [1.073, 2.381, 10.315], [0.404, 7.352, 8.362], [8.251, 6.157, 5.643], [1.647, 2.975, 7.44], [6.047, 0.08, 6.076], [3.526, 8.427, 11.987], [5.942, 1.275, 8.413], [7.409, 3.43, 11.3], [10.173, 9.781, 5.818], [5.389, 0.032, 9.305], [8.738, 3.546, 5.658], [3.925, 0.538, 9.82], [0.667, 8.96, 8.382], [2.79, 4.037, 19.607], [0.359, 10.152, 12.479], [2.27, 2.001, 11.372], [4.501, 5.627, 18.335], [2.814, 4.54, 21.676], [9.811, 4.534, 21.682], [1.062, 0.399, 21.385], [1.067, 7.124, 22.778], [7.852, 2.586, 19.252], [3.188, 10.441, 15.196], [8.065, 5.649, 21.398], [8.056, 8.564, 19.056], [8.065, 0.4, 21.392], [6.316, 5.98, 23.209], [1.046, 3.12, 21.194], [4.563, 1.871, 22.778], [9.494, 4.243, 19.511], [2.812, 0.731, 23.195], [0.964, 5.546, 18.1], [6.31, 3.168, 23.162], [2.94, 10.011, 19.686], [2.822, 8.424, 23.141], [4.581, 8.373, 21.189], [1.058, 1.872, 22.777], [5.335, 3.719, 17.069], [4.572, 7.126, 22.777], [9.312, 6.892, 19.028], [9.817, 8.421, 23.155], [6.589, 0.663, 15.88], [2.818, 5.984, 23.201], [2.805, 3.17, 23.144], [6.317, 9.786, 21.673], [0.877, 7.428, 19.253], [9.813, 0.726, 23.202], [4.566, 0.4, 21.383], [6.322, 8.422, 23.152], [7.916, 9.719, 15.352], [4.535, 7.459, 19.105], [6.316, 4.535, 21.685], [9.63, 0.402, 15.63], [10.149, 0.273, 17.623], [3.891, 6.898, 16.022], [6.616, 2.609, 16.023], [6.308, 0.725, 23.2], [4.287, 9.032, 17.738], [6.726, 7.039, 18.783], [8.061, 1.872, 22.784], [7.553, 3.309, 14.544], [9.812, 9.785, 21.675], [10.54, 5.871, 15.302], [9.82, 5.978, 23.206], [4.571, 3.121, 21.196], [2.773, 7.062, 19.749], [4.569, 5.648, 21.393], [4.578, 0.202, 18.976], [8.382, 9.515, 17.351], [6.028, 1.817, 19.149], [1.473, 10.444, 16.935], [9.804, 3.169, 23.16], [8.059, 3.119, 21.199], [2.815, 9.79, 21.669], [10.045, 9.326, 19.366], [1.063, 5.646, 21.392], [4.671, 3.58, 18.989], [6.263, 9.578, 19.577], [8.023, 5.52, 18.316], [0.8, 2.371, 17.582], [6.545, 4.39, 19.582], [8.225, 6.203, 16.471], [1.708, 6.241, 16.21], [1.557, 7.902, 17.528], [1.061, 8.371, 21.192], [8.069, 7.126, 22.784], [0.907, 3.745, 18.923], [8.071, 8.37, 21.194], [9.264, 1.341, 18.998], [4.424, 5.181, 16.449], [6.323, 4.204, 12.258], [8.689, 9.98, 10.987], [5.499, 5.431, 14.581], [0.702, 9.659, 14.494], [6.301, 8.589, 15.167], [4.738, 2.338, 14.942], [3.749, 1.838, 18.13], [5.071, 0.15, 14.111], [2.749, 9.06, 16.541], [7.905, 3.481, 17.465], [2.782, 5.107, 13.324], [2.729, 4.395, 16.181], [5.109, 7.304, 14.674], [2.642, 1.956, 16.296], [7.185, 4.905, 13.816], [4.379, 3.663, 13.246], [8.312, 6.264, 13.795], [1.892, 7.996, 15.137]]}, "run_times": ["melt and quench of 2 cells with the learned potential PET-MAD, 64 runs (164 atoms): 2,057 to 6,006 s each on 4 vCPUs (AMD EPYC, Intel Xeon).", "r²SCAN relaxation in VASP, 128 runs (164 atoms): 803 to 10,857 s each on 16 vCPUs (AMD EPYC, Intel Xeon).", "HSE06 single point in VASP, 4 runs (164 atoms): 1,574 to 2,315 s each on 16 vCPUs (AMD EPYC, Intel Xeon)."]}